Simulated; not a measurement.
{"formula": "NbO(PO4)", "space_group": "Pnma", "property": "relaxed structure and formation energy", "method": {"name": "r²SCAN", "program": "dft", "known_error": "On oxides and halides in our tests, it missed measured formation enthalpies by 0.07 eV per atom and volumes by 1% on average. Its competing phases and elements may have used any of our builds. Put on one zero, their energies agreed within 0.13 meV per atom in nine of ten, but about one magnetic run in fifty ended in another state."}, "notes": ["A learned potential took the relaxation's first steps, and DFT finished it. No distortion of lower symmetry was looked for, except any that an order of spins or orbitals brings, so the crystal may be unstable against one.", "The hull is built from a list of measured and predicted phases of these elements, in the same method. Most of those were relaxed by a learned potential and then loosely by DFT, which in a few left the potential's cell as it was.", "In our tests the cohesive energies of 22 transition metals missed by 0.4 eV per atom on average, and a compound carries its elements' errors in proportion.", "A label such as O1 counts that element's sites, in the structure's order.", "A crystal with this formula and space group has been made, but this one began from another, predicted structure, and needn't have the same arrangement of atoms.", "The formation energy is relative to bcc Nb, black P (measured enthalpies usually start from red P or else from white P, which lies higher) and O₂ molecules.", "In a wide-gap oxide of Ti, V, Nb, Ta, Mo or W, the gap in r²SCAN is typically 0 to 15% below the measured edge of absorption, by our tests."], "caution": "Some of these results are doubtful; see the notes after them.", "structure": {"cell": {"a": 7.553, "b": 6.466, "c": 7.504}, "sites": [["Nb", "4c", 0.1533, 0.25, 0.2409], ["P", "4c", 0.3774, 0.25, 0.6199], ["O", "4c", 0.0461, 0.25, 0.9938], ["O", "4c", 0.2128, 0.25, 0.4979], ["O", "4c", 0.3795, 0.25, 0.1758], ["O", "8d", 0.1263, 0.5581, 0.2381]], "relaxed_in": "r²SCAN", "before_relaxation": {"source": "a calculated one from the Materials Project", "space_group": "Pnma", "cell": {"a": 7.662, "b": 6.558, "c": 7.527}, "sites": [["Nb", "4c", 0.1544, 0.25, 0.2401], ["P", "4c", 0.3782, 0.25, 0.6232], ["O", "4c", 0.0476, 0.25, 0.9898], ["O", "4c", 0.215, 0.25, 0.4988], ["O", "4c", 0.3817, 0.25, 0.1746], ["O", "8d", 0.1274, 0.5588, 0.2414]]}}, "values": {"formation_energy_eV_per_atom": -2.683, "energy_above_hull_meV_per_atom": 11, "cohesive_energy_eV_per_atom": 6.12, "band_gap_eV": 3.71, "gap_is_direct": false, "least_direct_gap_eV": 3.78, "density_g_per_cm3": 3.69, "volume_Å3_per_atom": 13.09, "magnetic_order": "none", "dimensions_of_bonding": 3, "is_polar": false, "nearest_neighbours_Å": {"P–O": 1.53, "Nb–O": 1.78}, "neighbours": {"Nb": "6 O at 1.78 to 2.16 Å [NbO₆ octahedron, uneven bonds, angles 83 to 98°]", "P": "4 O (3 at 1.53 and 1 at 1.54 Å)", "O1": "1 P at 1.53 Å and 1 Nb at 2.02 Å (P–O–Nb 147°)", "O2": "1 P at 1.54 Å and 1 Nb at 1.98 Å (P–O–Nb 139°)", "O3": "2 Nb at 1.78 and 2.16 Å (147° apart)", "O4": "1 P at 1.53 Å and 1 Nb at 2.00 Å (P–O–Nb 145°)"}, "shortest_distances_of_other_pairs_Å": {"Nb–Nb": 3.78}, "lowest_mixture_of_other_formulas": [{"formula": "Nb5O2(PO4)7", "space_group": "C2/c", "share_of_atoms": 0.828, "formation_energy_eV_per_atom": -2.613}, {"formula": "Nb9O21(PO4)", "space_group": "I-4", "share_of_atoms": 0.172, "formation_energy_eV_per_atom": -2.857, "structure_is_from": "the Materials Project"}], "energy_above_that_mixture_meV_per_atom": -29}, "measured": ["Measured: volume 14.25 Å³/atom (diffraction)."], "notes_on_the_results": {"notes": ["Through its 6 O, Nb shares corners with 2 Nb (Nb–O–Nb 147°) and 4 P. Through its 4 O, P shares corners with 4 Nb.", "The crystal lies 11 meV per atom above another structure of this formula, a measured one (COD 8103499) in space group P2_1/c. That structure has a formation energy of −2.694 eV per atom and 14.3 Å³ per atom, and is listed with 56 atoms in its primitive cell. On its own mesh of k-points, that structure's gap is 3.1 eV in r²SCAN.", "No moments survive from a start with parallel spins.", "The band gap is indirect, from the zone-boundary point k = (0, 0, 0.5) to a point near k = (0, 0, 0.17). At their nearest, the two edges' k-points lie 0.28 Å⁻¹ apart. The least direct gap lies at a point near k = (0.08, 0, 0.28). Here k is in the reciprocal axes of the conventional cell."]}, "run_times": {"relaxation_and_ground_state": ["The learned potential PET-MAD, first guess at the structure, which DFT may not use (28 atoms): 19 s on 4 vCPUs (AMD EPYC).", "r²SCAN single point (28 atoms, 36 k-points, spin-polarised): 29 s on 4 vCPUs (Intel Xeon).", "r²SCAN single point (28 atoms, 120 k-points): 11 s on 16 vCPUs (Intel Xeon).", "r²SCAN relaxation (28 atoms, 36 k-points, 6 steps): 19 s on 16 vCPUs (Intel Xeon).", "r²SCAN single point with band energies, 3 runs (28 atoms, 36 k-points): from 7 s (bands at 26 k-points) to 18 s (bands at 55 k-points) on 16 vCPUs, summing to 38 s.", "Together these used 21 vCPU-minutes."]}}